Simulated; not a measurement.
{"material": "amorphous C₈₁H₁₉ at 2.298 g/cm³", "family": "covalent amorphous films", "design": {"base": "C", "second": "H", "second_percent": 19, "third": null, "third_percent": 0, "fourth": null, "fourth_percent": 0, "packing": 75}, "nominal_atomic_percent": {"C": 81.0, "H": 19.0}, "method": "One cell of this glass, which learned potentials quenched from the melt and DFT then relaxed. One cell's values scatter about the glass's. Springs hindered gas molecules from forming while it was hot, and where there is Si they also hinder any O from bonding to C or H. The density is an input. So fast a quench leaves far more dangling bonds than a real film has, and the composition may really crystallise or unmix. VASP then calculated the cells in r²SCAN+rVV10 at one k-point, without spin. A learned potential proposes how the ions follow a strain or a field, and directions in which it slides are pinned. That can leave one cell's modulus a fifth too high. The moduli are Voigt's averages, an upper bound. Neighbours are counted within 0.4 Å of the sum of their covalent radii but not across four-membered rings, and their means are over the atoms other than hydrogen. The mean bond length averages each kind of bond's median, and leaves out bonds to hydrogen. The formation energy is from the elements' crystals and molecules, with no correction. The electrons' responses are plain r²SCAN's. The spectrum is of independent electrons on a finer mesh, with the empty bands raised by HSE06's shift. The index is at 633 nm, from ε∞ in a finite field, with that spectrum's dispersion.", "check_against_measurements": {"summary": "Against measurements on deposited films, at their measured densities, this method's mean error, and its root-mean-square error in a change, were: Young's modulus 15% high and 31% (9 cases, and 4 with no value); index 31% high and 76% (10 cases, and 7 with no value); dielectric constant κ 4% low and 23% (13 cases, and 1 with no value). Over amorphous materials of all sorts, they were 1% high and 2% for 50 bond lengths, and 1% high and 13% for 53 coordination numbers. The index did no better than predicting no change. No formation energy or thermal conductivity was compared.", "properties": {"Young's modulus": {"bar": "missed, with an error in a change of 31%, against a bar of 22% and 143% for predicting no change", "least_change_taken_as_resolved": "37%"}, "dielectric constant κ": {"bar": "missed, with an error in a change of 23%, against a bar of 15% and 40% for predicting no change", "least_change_taken_as_resolved": "27%"}, "mean bond length": {"bar": "missed, with an error in a change of 2.7% among films, against a bar of 2% and 22% for predicting no change", "least_change_taken_as_resolved": "4%"}, "mean coordination number": {"bar": "missed, with an error in a change of 13% (15% among films), against a bar of 10% and 69% for predicting no change", "least_change_taken_as_resolved": "17%"}}, "failed": {"refractive index": "an error in a change of 76%, against a bar of 3.5% and 18% for predicting no change"}}, "atoms_in_the_cell": {"C": 94, "H": 22}, "density_g_per_cm3": 2.298, "youngs_modulus_gpa": 299.948, "mean_coordination": 3.404, "mean_bond_length_angstrom": 1.501, "formation_energy_ev_per_atom": 0.442, "pressure_gpa": -0.999, "bulk_modulus_gpa": 173.477, "shear_modulus_gpa": 123.759, "failures": [], "structure_from_the_learned_potential": {"cubic_cell_side_angstrom": 9.405, "positions_angstrom": {"C": [[7.057, 1.923, 4.607], [9.31, 8.934, 4.92], [3.202, 8.476, 9.184], [0.799, 2.996, 1.137], [1.211, 5.0, 7.265], [7.569, 3.335, 6.602], [2.098, 0.833, 5.334], [4.405, 9.184, 0.472], [4.016, 0.238, 1.901], [6.284, 0.768, 8.857], [1.05, 4.153, 6.193], [4.837, 1.074, 9.175], [2.23, 8.262, 1.095], [7.969, 2.104, 5.758], [2.866, 2.568, 2.734], [4.485, 2.299, 0.906], [4.044, 1.475, 8.001], [3.471, 2.913, 3.914], [2.192, 0.033, 8.541], [7.935, 8.457, 8.538], [8.762, 5.054, 1.626], [4.479, 0.694, 4.263], [4.634, 2.174, 4.28], [1.379, 9.333, 0.436], [6.438, 6.723, 5.698], [5.171, 0.279, 2.901], [3.321, 3.064, 6.415], [0.2, 5.509, 2.906], [8.791, 6.461, 4.02], [7.072, 5.774, 6.455], [4.862, 4.319, 9.039], [6.602, 3.631, 1.819], [3.006, 0.197, 4.502], [2.959, 8.724, 2.279], [3.139, 3.835, 5.022], [7.841, 6.017, 7.729], [1.464, 7.577, 3.661], [1.828, 3.512, 2.148], [7.226, 1.675, 8.421], [8.29, 3.664, 7.92], [0.97, 4.1, 3.483], [2.773, 1.127, 7.725], [2.276, 1.905, 6.487], [0.936, 6.337, 0.196], [3.55, 1.662, 1.802], [3.65, 7.303, 8.422], [6.929, 4.432, 5.914], [8.618, 1.368, 8.326], [8.966, 0.049, 8.39], [5.995, 8.031, 6.177], [6.905, 3.013, 7.993], [6.209, 6.494, 4.23], [1.221, 6.606, 2.585], [1.113, 3.036, 9.027], [5.567, 8.051, 0.337], [6.01, 5.092, 3.737], [8.852, 1.921, 2.912], [0.039, 2.073, 5.367], [5.865, 2.37, 1.71], [5.82, 2.697, 4.613], [6.238, 1.305, 2.47], [6.135, 7.283, 1.506], [7.944, 3.765, 1.631], [7.471, 6.93, 3.492], [5.258, 5.673, 0.062], [8.413, 5.015, 8.47], [1.566, 4.394, 8.524], [1.412, 6.508, 7.186], [0.853, 8.762, 8.519], [8.47, 7.245, 8.158], [2.501, 8.586, 3.543], [1.424, 7.068, 1.345], [0.839, 2.687, 6.533], [6.206, 4.11, 4.75], [0.025, 2.615, 8.014], [9.37, 2.954, 3.967], [8.93, 2.696, 1.629], [3.984, 3.68, 0.512], [4.862, 6.911, 8.965], [5.49, 3.506, 8.042], [0.652, 0.659, 5.185], [9.092, 5.468, 0.379], [7.416, 1.535, 3.351], [5.777, 5.928, 1.389], [7.305, 7.552, 2.297], [5.972, 4.876, 2.352], [2.803, 4.482, 1.208], [4.631, 2.571, 7.164], [6.634, 8.843, 8.997], [0.31, 7.658, 4.381], [0.619, 7.229, 8.322], [2.943, 6.849, 7.192], [1.715, 4.482, 4.852], [2.049, 5.208, 0.089]], "H": [[6.569, 8.871, 5.777], [1.95, 2.334, 8.92], [3.882, 4.639, 5.022], [8.131, 8.08, 1.824], [8.236, 9.061, 4.966], [3.492, 6.007, 6.77], [0.132, 1.069, 2.884], [1.874, 5.557, 4.826], [0.8, 0.672, 0.96], [8.625, 5.861, 4.913], [5.339, 2.078, 6.5], [8.499, 3.579, 4.173], [2.989, 3.776, 7.163], [1.022, 6.852, 6.234], [7.784, 1.228, 6.378], [5.383, 7.121, 3.885], [6.016, 8.105, 7.248], [3.048, 7.678, 6.473], [4.962, 8.164, 5.863], [5.605, 8.703, 3.017], [5.108, 0.328, 5.06], [3.258, 5.193, 1.9]]}}, "structure_relaxed_by_dft": {"cubic_cell_side_angstrom": 9.405, "positions_angstrom": {"C": [[7.06, 1.948, 4.611], [9.296, 8.922, 4.944], [3.209, 8.484, 9.187], [0.777, 2.995, 1.158], [1.203, 5.004, 7.256], [7.588, 3.35, 6.604], [2.097, 0.81, 5.356], [4.42, 9.177, 0.473], [4.03, 0.233, 1.901], [6.289, 0.788, 8.864], [1.056, 4.153, 6.186], [4.848, 1.08, 9.172], [2.229, 8.256, 1.088], [7.97, 2.118, 5.761], [2.897, 2.56, 2.724], [4.463, 2.299, 0.849], [4.055, 1.483, 7.997], [3.478, 2.878, 3.918], [2.203, 0.034, 8.538], [7.946, 8.479, 8.539], [8.749, 5.038, 1.611], [4.478, 0.673, 4.287], [4.63, 2.148, 4.32], [1.375, 9.323, 0.435], [6.42, 6.731, 5.691], [5.166, 0.267, 2.926], [3.336, 3.057, 6.407], [0.193, 5.488, 2.902], [8.787, 6.442, 4.031], [7.048, 5.795, 6.463], [4.893, 4.353, 9.045], [6.568, 3.636, 1.786], [3.004, 0.171, 4.529], [2.942, 8.737, 2.275], [3.149, 3.822, 5.014], [7.82, 6.038, 7.726], [1.446, 7.568, 3.662], [1.84, 3.474, 2.142], [7.231, 1.698, 8.44], [8.294, 3.675, 7.906], [0.984, 4.074, 3.485], [2.784, 1.125, 7.723], [2.282, 1.895, 6.492], [0.915, 6.351, 0.183], [3.597, 1.663, 1.805], [3.679, 7.322, 8.409], [6.922, 4.437, 5.921], [8.622, 1.381, 8.32], [8.972, 0.062, 8.38], [6.013, 8.059, 6.148], [6.919, 3.027, 8.022], [6.195, 6.49, 4.225], [1.214, 6.586, 2.583], [1.093, 3.046, 9.037], [5.582, 8.07, 0.332], [6.01, 5.083, 3.737], [8.848, 1.923, 2.936], [0.05, 2.063, 5.377], [5.824, 2.371, 1.72], [5.813, 2.695, 4.635], [6.211, 1.318, 2.493], [6.151, 7.288, 1.508], [7.915, 3.75, 1.574], [7.471, 6.934, 3.501], [5.269, 5.693, 0.063], [8.389, 5.026, 8.459], [1.54, 4.389, 8.525], [1.426, 6.507, 7.185], [0.869, 8.759, 8.512], [8.468, 7.261, 8.137], [2.486, 8.592, 3.532], [1.425, 7.053, 1.343], [0.853, 2.681, 6.539], [6.203, 4.111, 4.76], [0.032, 2.62, 8.004], [9.386, 2.939, 3.984], [8.908, 2.693, 1.643], [3.977, 3.695, 0.467], [4.902, 6.946, 8.949], [5.504, 3.547, 8.019], [0.639, 0.643, 5.207], [9.061, 5.488, 0.373], [7.413, 1.543, 3.362], [5.759, 5.941, 1.404], [7.317, 7.551, 2.295], [5.96, 4.877, 2.352], [2.792, 4.484, 1.189], [4.635, 2.577, 7.171], [6.655, 8.869, 9.014], [0.304, 7.642, 4.393], [0.621, 7.231, 8.317], [2.964, 6.833, 7.196], [1.727, 4.472, 4.843], [2.022, 5.204, 0.082]], "H": [[6.557, 8.87, 5.649], [1.927, 2.333, 8.984], [3.883, 4.637, 5.001], [8.144, 8.09, 1.824], [8.219, 9.051, 4.96], [3.518, 5.978, 6.79], [0.109, 1.052, 2.88], [1.889, 5.551, 4.816], [0.779, 0.648, 0.969], [8.623, 5.839, 4.925], [5.355, 2.082, 6.517], [8.525, 3.58, 4.193], [2.988, 3.772, 7.149], [1.05, 6.855, 6.226], [7.788, 1.226, 6.369], [5.363, 7.11, 3.87], [6.123, 8.187, 7.208], [3.086, 7.65, 6.459], [4.951, 8.178, 5.909], [5.61, 8.694, 3.039], [5.1, 0.295, 5.084], [3.203, 5.191, 1.921]]}}, "run_times": ["melt and quenches on learned NEPs in LAMMPS, and an anneal on PET-MAD-S 1.6, 6 runs (115 to 116 atoms): 3,444 to 6,190 s each on 4 vCPUs (AMD EPYC, Intel Xeon).", "r²SCAN+rVV10 relaxation in VASP, 4 runs (116 atoms): 266 to 360 s each on 16 vCPUs (AMD EPYC, Intel Xeon).", "a step, with no result, 2 runs: 48 to 1,478 s each on 16 vCPUs (Intel Xeon).", "r²SCAN+rVV10 elastic constants in VASP, 4 runs (116 atoms): 489 to 666 s each on 16 vCPUs (AMD EPYC, Intel Xeon).", "HSE06 levels in VASP, 2 runs (116 atoms): 42 to 79 s each on 16 vCPUs (AMD EPYC, Intel Xeon).", "r²SCAN optical spectrum in VASP, 2 runs (116 atoms): 309 to 329 s each on 16 vCPUs (AMD EPYC)."]}